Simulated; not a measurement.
{"formula": "ReBr3", "space_group": "R-3m", "property": "one free layer's structure and bands, and the energy to peel it off the crystal", "method": {"name": "r²SCAN+rVV10, with HSE06 for the gap that is marked so", "program": "dft", "known_error": "In our tests its exfoliation energies lay within the wide scatter of measurements for three crystals and 35% under the one measurement for a fourth, the gaps of 11 monolayers were on average a fifth narrower than tunnelling spectra give on a substrate (which itself narrows them), and the ionisation energies of three dichalcogenides were within 0.15 eV of the usual values on a substrate, so that with the narrow gaps their affinities came out 0.4 to 0.6 eV too large, while wide-gap BN's ionisation energy was 1.5 eV too small. Those tests were all without HSE06."}, "notes": ["The layer's other figures leave out spin–orbit coupling.", "The shortest contact between the crystal's layers is Br–Br.", "The layer was relaxed with about 14 Å of vacuum between its images, keeping its symmetry, and wasn't tested for distortions or unstable vibrations. Its cell is converged to about 0.3% by its stress, with any steps made between relaxations in fixed cells.", "The space group and the ground state are the bulk crystal's, as are the sizes of the errors in the later notes, though their warnings about the method hold for the layer too."], "caution": "Some of these results are doubtful; see the notes after them.", "values": {"exfoliation_energy_meV_per_Å2": 12.5, "exfoliation_energy_meV_per_atom": 51, "layer_band_gap_eV": 1.39, "layer_gap_is_direct": null, "layer_least_direct_gap_eV": 1.4, "layer_least_direct_gap_at": "M", "layer_band_gap_hse06_eV": 1.89, "layer_band_gap_with_spin_orbit_eV": 1.31, "layer_ionisation_energy_eV": 6.56, "layer_electron_affinity_eV": 5.16, "layer_magnetic_order": "none", "layer_thickness_between_outermost_nuclei_Å": 7.26, "layer_strain_when_freed_percent": -0.5, "layer_spacing_in_the_crystal_Å": 7.28, "shortest_contact_between_layers_Å": 3.73}, "structure": {"free_layer": {"layer_group_in_its_standard_setting": "p-3m1", "cell": {"a": 10.608, "b": 10.608, "gamma": 120.0}, "columns": ["element", "x", "y", "height_Å"], "atoms": [["Re", 0.5903, 0.1806, -1.291], ["Re", 0.5903, 0.4097, -1.291], ["Re", 0.8194, 0.4097, -1.291], ["Re", 0.1806, 0.5903, 1.291], ["Re", 0.4097, 0.5903, 1.291], ["Re", 0.4097, 0.8194, 1.291], ["Br", 0.5597, 0.1193, -3.63], ["Br", 0.5597, 0.4403, -3.63], ["Br", 0.8807, 0.4403, -3.63], ["Br", 0.3457, 0.1728, -1.254], ["Br", 0.8272, 0.1728, -1.254], ["Br", 0.8272, 0.6543, -1.254], ["Br", 0.1217, 0.5608, -1.182], ["Br", 0.4392, 0.5608, -1.182], ["Br", 0.4392, 0.8783, -1.182], ["Br", 0.5608, 0.1217, 1.182], ["Br", 0.5608, 0.4392, 1.182], ["Br", 0.8783, 0.4392, 1.182], ["Br", 0.1728, 0.3457, 1.254], ["Br", 0.1728, 0.8272, 1.254], ["Br", 0.6543, 0.8272, 1.254], ["Br", 0.1193, 0.5597, 3.63], ["Br", 0.4403, 0.5597, 3.63], ["Br", 0.4403, 0.8807, 3.63]], "relaxed_in": "r²SCAN+rVV10"}, "bulk_crystal": {"cell": {"a": 10.658, "c": 21.831}, "sites": [["Re", "18h", 0.076, 0.924, 0.2756], ["Br", "18h", 0.1068, 0.8932, 0.1682], ["Br", "18h", 0.1062, 0.8938, 0.3885], ["Br", "18h", 0.1594, 0.8406, 0.7221]], "relaxed_in": "r²SCAN+rVV10", "starting_structure": "a calculated one from the Materials Cloud three-dimensional crystals database, as copied in the data set Massive Atomic Diversity"}}, "ground_state": {"method": "r²SCAN+rVV10", "program": "dft", "energy_above_hull_meV_per_atom": 0, "magnetic_order": "none"}, "notes_on_the_results": {"notes": ["The layer's gap comes out indirect, with its valence top at M and its conduction bottom at Γ, but by under 0.1 eV, too little for the method to settle.", "In HSE06, by the DFT code, at the same positions and without spin–orbit coupling, the layer's gap is 1.89 eV, direct or nearly so. The crystal's gap in HSE06 is 1.46 eV.", "In the DFT code's r²SCAN+rVV10, the layer's gap is 1.31 eV with spin–orbit coupling and 1.39 eV without.", "The remaining notes are on the crystal's structure and ground state.", "At its size, the gap in r²SCAN+rVV10 is typically 20 to 40% too narrow, by our tests, and can be under half the real one."]}, "run_times": {"this_property": ["r²SCAN+rVV10 single point, 2 runs (24 atoms, 45 k-points): 11 to 19 s each on 16 vCPUs.", "r²SCAN+rVV10 single point, 3 runs (24 atoms, cell with vacuum): from 23 s (4 k-points) to 31 s (9 k-points) on 4 vCPUs (AMD EPYC), summing to 81 s.", "r²SCAN+rVV10 relaxation in a fixed cell, 3 runs (24 atoms, 9 k-points, cell with vacuum): from 17 s to 24 s (both of those: 7 steps) on 16 vCPUs (AMD EPYC), summing to 60 s.", "r²SCAN+rVV10 single point with band energies, 4 runs (24 atoms, 9 k-points, cell with vacuum): from 19 s (bands at 15 k-points) to 35 s (bands at 24 k-points) on 16 vCPUs (AMD EPYC), summing to 1.8 min.", "HSE06 single point with band energies, 2 runs (24 atoms, bands at 2 k-points): 33 s (3×3×3 k-mesh) and 42 s (4 k-points, cell with vacuum) on 32 vCPUs (AMD EPYC).", "r²SCAN+rVV10+SOC single point with band energies (24 atoms, 4 k-points, bands at 9 k-points, cell with vacuum): 58 s on 16 vCPUs (AMD EPYC).", "Together these used 1.9 vCPU-hours."]}}